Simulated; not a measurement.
{"formula": "BaBr2", "space_group": "Pnma", "property": "relaxed structure and ground state", "method": {"name": "LDA", "program": "dft", "in_general": "The crystal is relaxed with density functional theory in a plane-wave PAW code, using LDA, the local density approximation, with spin. DFT starts from a learned potential's guess (PET-MAD or PET-OMat) where that lies near the starting structure, and from the starting structure too where the guess goes far. A few collinear magnetic orders are tried wherever a moment survives, and the relaxation keeps the starting symmetry unless such an order lowers it. All this is at 0 K, for perfectly ordered crystals, without zero-point energy, spin–orbit coupling, a Hubbard U or long-range dispersion forces.", "caveats": ["Its PAW files were made for PBE, and in tests two programs' LDA formation energies typically differed by 0.01 eV per atom, and by 0.02 in oxides."]}, "values": {"volume_Å3_per_atom": 31.2, "density_g_per_cm3": 5.27, "formation_energy_eV_per_atom": -2.28, "band_gap_eV": 3.89, "least_direct_gap_eV": 3.89, "magnetic_order": "none"}, "structure": {"cell": {"a": 8.02, "b": 4.809, "c": 9.709}, "sites": [["Ba", "4c", 0.2484, 0.25, 0.1211], ["Br", "4c", 0.0311, 0.25, 0.8288], ["Br", "4c", 0.1435, 0.25, 0.4319]], "relaxed_in": "LDA", "starting_structure": "a measured one from the Crystallography Open Database", "before_relaxation": {"space_group": "Pnma", "cell": {"a": 8.276, "b": 4.956, "c": 9.919}, "sites": [["Ba", "4c", 0.2447, 0.25, 0.1149], ["Br", "4c", 0.0284, 0.25, 0.8401], ["Br", "4c", 0.1422, 0.25, 0.4272]]}}, "measured": ["Measured at an unlisted temperature: a = 8.276 Å, b = 4.956 Å and c = 9.919 Å (Brackett et al., Journal of Physical Chemistry 67, 2132, 1963; COD 1527183). The relaxed volume is 8.0% smaller. In the measured cell, the relaxed fractional coordinates put every atom within 0.12 Å of its measured place."], "notes_on_the_results": {"notes": ["Relaxed BaBr₂: space group Pnma, 12 atoms in the primitive cell, 31.20 Å³ per atom, 5.27 g/cm³", "Neighbours: Ba has 9 Br at 3.13 to 3.60 Å. Br1 has 5 Ba (2 at 3.32, 1 at 3.33 and 2 at 3.60 Å). Br2 has 4 Ba (1 at 3.13, 2 at 3.15 and 1 at 3.21 Å).", "Formation energy: −2.280 eV per atom, from bcc Ba (space group Im-3m) and solid Br₂ (space group Cmce).", "Magnetism: no moments survive from a start with parallel spins.", "Band gap (LDA): 3.89 eV, direct, at Γ."]}, "run_times": {"this_calculation": ["LDA single point, 2 runs (12 atoms): 6 s (108 k-points) and 10 s (24 k-points, spin-polarised) on 4 vCPUs (AMD EPYC).", "LDA relaxation (12 atoms, 24 k-points, 6 steps): 18 s on 4 vCPUs (AMD EPYC).", "LDA single point with band energies, 2 runs (12 atoms, 45 k-points): 10 s (bands at 54 k-points) and 14 s (bands at 14 k-points) on 4 vCPUs.", "Together these used 3.9 vCPU-minutes."]}}